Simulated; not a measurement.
{"formula": "CoSeO4·H2O", "space_group": "C2/c", "property": "lattice thermal conductivity", "of": {"temperature_K": 300}, "method": {"name": "the phonons' Boltzmann equation with three-phonon, four-phonon and isotope scattering but none by spins, and wave-like tunnelling between branches, on forces from r²SCAN+U", "program": "The DFT code, and phono3py 4.13, with our own scripts for the force constants, the four-phonon rates and the isotopes' scattering", "known_error": "In our test of r²SCAN near 300 K on 44 crystals that are bonded in three dimensions, it lay typically 13% above single crystals' measured values and 50% above polycrystals', and one in ten was off by a factor of 2. None of those was a metal or a magnet, or held hydrogen. Our first tests had four-phonon rates from the quartic constants alone. With this record's method, on r²SCAN's or r²SCAN+rVV10's forces from the DFT code, 68 crystals' conductivities near 300 K lay a median of 12% above their measured values, and missed them by a factor of 1.3 on average. Most of those have no molecular ion."}, "notes": ["The crystal is taken as perfectly ordered, and any mixing of its elements on one kind of site, as in a solid solution, would usually lower the conductivity, and greatly if their masses differ widely.", "The conductivity is a mean over directions, for the perfect lattice as it is at 0 K, whether or not that survives to this temperature.", "The force constants were fitted to the forces in 40 randomly displaced supercells, with Born charges found by perturbation theory with PBEsol+U, on the crystal as relaxed in that, with a U of 3.32 eV on Co.", "The forces are those of the antiferromagnetic state that was calculated, at 0 K. Heat that the spins carry is left out, and so is their scattering of phonons. That scattering would lower the lattice's part, above all where the spins are disordered. In our test at 300 K, MnF₂, MnO and MnTe, and NiO and Fe₂O₃ with a U, came out at 0.7 to 1.4 times their measured conductivities, but Cr₂O₃ at 3.4 times.", "The strongest bonds set the cubic forces' share, which says little of a loosely held atom.", "The carriers' medians are weighted by the heat that each mode carries, and that of the free path needn't be the product of the other two. These medians follow whichever modes still carry the heat, so more scattering can raise them.", "Branches are counted from the lowest at each wavevector.", "The phonons' mesh has 350 wavevectors, and a listed mode's share of the heat is that of all its equivalent wavevectors together. The modes nearest Γ also stand for the longer waves that the mesh misses, so their shares, and those of the lowest frequencies, depend on the mesh.", "Tunnelling between branches is in the conductivity, and is left out of the shares of the heat and of the medians.", "Hydrogen's zero-point motion is large, and its effect on the force constants is left out. In our test, r²SCAN gave LiH 1.5 times its measured conductivity, and NaH 3 times a pressed pellet's.", "An element's sites are numbered in the order in which the structure lists them.", "The heat capacity and the diffusivity too are the vibrations' alone.", "Wavevectors q are in the reciprocal axes of the conventional cell.", "The remaining notes are on the crystal's structure and ground state.", "In our tests on oxides, the gap in r²SCAN with a U missed measured ones by 0.5 eV on average, and was about as often too wide as too narrow.", "r²SCAN+U can choose the wrong magnetic order, or give one to a crystal that really has none."], "values": {"conductivity_W_per_m_K": 3.9, "conductivity_by_axis_W_per_m_K": {"a": 4.7, "b": 4.0, "c": 4.0}, "principal_conductivities_W_per_m_K": [2.7, 4.0, 5.0], "isotopically_pure_conductivity_W_per_m_K": 3.9, "conductivity_in_100_nm_grains_W_per_m_K": 3.0, "conductivity_by_axis_within_one_100_nm_grain_W_per_m_K": {"a": 3.7, "b": 3.1, "c": 3.1}, "frequency_below_which_heat_is_carried_in_100_nm_grains_cm-1": {"50%": 68, "90%": 176}, "percent_of_heat_by_the_lowest_three_branches_in_100_nm_grains": 66, "lattice_thermal_diffusivity_mm2_per_s": 1.6, "isochoric_heat_capacity_MJ_per_m3_K": 2.42, "heat_carriers": {"median_free_path_nm": 20, "median_speed_km_per_s": 2.5, "median_lifetime_ps": 7.5, "percent_of_heat_capacity_that_carries_half_the_heat": 1.5}, "frequency_below_which_heat_is_carried_cm-1": {"50%": 57, "90%": 150}, "percent_of_heat_by_frequency_cm-1": {"0 to 25": 9, "25 to 50": 30, "50 to 75": 26, "75 to 100": 14, "100 to 125": 8, "125 to 150": 4, "150 to 175": 2, "175 to 200": 1, "200 to 225": 1, "225 to 250": 1, "over 250": 4}, "percent_of_heat_by_branch": {"1": 23, "2": 28, "3": 22, "4": 7, "5": 3, "6": 3, "7 to 54": 14}, "modes_that_carry_the_most_heat": [{"branch": 3, "at": "q = (0, 1/5, 0)", "equivalent_wavevectors": 2, "frequency_cm-1": 38, "speed_km_per_s": 4.5, "lifetime_ps": 25, "percent_of_heat": 3.3}, {"branch": 3, "at": "q = (1/7, 0, 0)", "equivalent_wavevectors": 2, "frequency_cm-1": 35, "speed_km_per_s": 5.0, "lifetime_ps": 21, "percent_of_heat": 2.9}, {"branch": 3, "at": "q = (0, 0, 1/5)", "equivalent_wavevectors": 2, "frequency_cm-1": 43, "speed_km_per_s": 4.4, "lifetime_ps": 22, "percent_of_heat": 2.8}, {"branch": 3, "at": "q = (1/7, 0, −1/5)", "equivalent_wavevectors": 2, "frequency_cm-1": 56, "speed_km_per_s": 5.7, "lifetime_ps": 11, "percent_of_heat": 2.5}, {"branch": 2, "at": "q = (1/7, 0, 0)", "equivalent_wavevectors": 2, "frequency_cm-1": 23, "speed_km_per_s": 3.0, "lifetime_ps": 48, "percent_of_heat": 2.3}, {"branch": 2, "at": "q = (1/7, 0, −1/5)", "equivalent_wavevectors": 2, "frequency_cm-1": 27, "speed_km_per_s": 2.9, "lifetime_ps": 35, "percent_of_heat": 2.0}, {"branch": 2, "at": "q = (1/7, 1/5, −1/5)", "equivalent_wavevectors": 4, "frequency_cm-1": 34, "speed_km_per_s": 2.5, "lifetime_ps": 24, "percent_of_heat": 1.6}, {"branch": 2, "at": "q = (1/7, 1/5, 0)", "equivalent_wavevectors": 4, "frequency_cm-1": 32, "speed_km_per_s": 3.2, "lifetime_ps": 15, "percent_of_heat": 1.6}], "heat_capacity_weighted_anharmonic_linewidth_percent_of_frequency": 2.4, "cubic_forces_at_classical_thermal_displacements_percent_of_harmonic": 17, "four_phonon_percent_of_heat_carrying_phonons_scattering": 12, "tunnelling_percent_of_conductivity": 9}, "structure": {"cell": {"a": 7.064, "b": 8.055, "c": 7.563, "beta": 116.59}, "sites": [["Co", "4c", 0.25, 0.25, 0], ["H", "8f", 0.0792, 0.0473, 0.7013], ["Se", "4e", 0, 0.4133, 0.25], ["O", "4e", 0, 0.8801, 0.25], ["O", "8f", 0.0108, 0.2977, 0.0765], ["O", "8f", 0.2154, 0.4691, 0.8482]], "relaxed_in": "r²SCAN+U (U = 2.3 eV on Co)", "starting_structure": "a calculated one from the Materials Project"}, "ground_state": {"method": "r²SCAN+U", "program": "dft", "energy_above_hull_meV_per_atom": 0, "magnetic_order": "antiferromagnetic"}, "notes_on_the_results": {"notes": ["The isotopes' scattering is by Tamura's formula, with each atom's density of modes from our own sum over 18,518 wavevectors, in place of phono3py's widths.", "The four-phonon rates are our own sum of the golden rule. Beside the quartic constants, their amplitude has the cubic ones in second order, which cancel much of the quartic term where stiff bonds swing.", "Resonances, which the three-phonon rates already count, are subtracted from the four-phonon ones, and a rate that then falls below zero is set to zero.", "The direction of the lowest principal value lies 23° from the normal to a and b.", "The conductivity would be 14% higher without four-phonon scattering, and 1% lower in the relaxation-time approximation.", "Our own correction for the longest sound waves, which phono3py's mesh samples poorly, gives 13% of the conductivity.", "The grains' walls are taken to scatter every phonon. The conductivity in grains includes 0.34 W/(m K) of tunnelling, which was calculated again with the walls' scattering added to the modes' widths. The values by axis within one grain include tunnelling.", "Tunnelling isn't calculated again for the mean values without four-phonon scattering and with one isotope of each element, but is held at 0.34 W/(m K).", "By the fitted force constants, the lowest optical mode at Γ is 49 cm⁻¹, with 80% of its kinetic energy on O (60% on O2 and 18% on O3) and 19% on Se; and the lowest mode of the waves that double the cell, at q = (0, 0, 1/2), is 48 cm⁻¹, with 45% of its kinetic energy on O (28% on O2 and 14% on O3), 39% on Se and 15% on Co. A mode can be low because its atoms are heavy, so these shares needn't show which atom is held most loosely.", "A separate calculation of its harmonic spectrum, by frozen waves, found no imaginary mode at its own wavevectors."]}, "run_times": {"this_property": ["Drawing of randomly displaced supercells: 4 s on 4 vCPUs (AMD EPYC).", "r²SCAN+U single point, 44 runs (spin-polarised): from 40 s (108 atoms, 4 k-points) to 4.4 min (180 atoms, 4 k-points) on 16 vCPUs (AMD EPYC), summing to 76 min.", "PBEsol+U single point, 2 runs (36 atoms, 24 k-points, spin-polarised): 24 to 36 s each on 4 vCPUs (AMD EPYC).", "PBEsol+U single point (36 atoms, 120 k-points, spin-polarised): 21 s on 16 vCPUs (AMD EPYC).", "PBEsol+U search for the lowest filling of the orbitals (36 atoms, 8 k-points, spin-polarised, light settings): 2.6 min on 4 vCPUs (AMD EPYC).", "PBEsol+U relaxation (36 atoms, 24 k-points, spin-polarised, 7 steps): 16 s on 16 vCPUs (AMD EPYC).", "PBEsol+U single point with band energies, 3 runs (36 atoms, 120 k-points, spin-polarised): from 26 s (bands at 11 k-points) to 36 s (bands at 77 k-points) on 16 vCPUs (AMD EPYC), summing to 91 s.", "PBEsol+U DFPT permittivity and Born charges with their ground state (36 atoms, 48 k-points, further k-points of its own for the field's response, spin-polarised): 3.0 min on 16 vCPUs (AMD EPYC).", "phono3py and our own script, phonon Boltzmann transport with three-phonon scattering and randomly sampled four-phonon processes, after a fit of force constants to given forces (18 atoms, 350 three-phonon q-points): 25 min on 16 vCPUs (AMD EPYC).", "Together these used 29 vCPU-hours."]}}